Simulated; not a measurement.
{"formula": "LiAc3B2O8", "space_group": "P-3m1", "property": "effective masses", "method": {"name": "r²SCAN without spin–orbit coupling or phonons, as the bare bands' conductivity masses, averaged over each edge's carriers at 300 K", "program": "The DFT code and BoltzTraP2 26.3.1", "known_error": "In our tests against HSE06 with spin–orbit coupling, r²SCAN's mean masses were 8% off for the electrons of 12 semiconductors and 13% off for the holes of nine, which were mostly too light."}, "notes": ["A carrier's mass is the harmonic mean over directions.", "The distance to the next band is the least at one k-point, among the states within 0.1 eV of the edge.", "Spin–orbit coupling on its heavy atoms can change the masses markedly.", "The remaining notes are on the crystal's structure and ground state.", "The gap in r²SCAN is typically 20 to 30% too narrow, by our tests."], "structure": {"cell": {"a": 5.319, "c": 6.822}, "sites": [["Li", "1a", 0, 0, 0], ["Ac", "1b", 0, 0, 0.5], ["Ac", "2d", "1/3", "2/3", 0.1603], ["B", "2d", "1/3", "2/3", 0.7206], ["O", "2d", "1/3", "2/3", 0.5088], ["O", "6i", 0.1814, 0.8186, 0.804]], "relaxed_in": "r²SCAN", "starting_structure": "a calculated one from the Alexandria database"}, "values": {"electron_mass_mₑ": 0.9, "electron_masses_by_direction_mₑ": {"in the ab plane": 0.87, "along c": 0.96}, "electron_density_of_states_mass_mₑ": 1.5, "effective_density_of_conduction_states_at_300_K_per_cm3": 4.7e+19, "conduction_bottom_at": "Γ", "distance_to_the_next_conduction_band_eV": 0.0, "hole_mass_mₑ": 1.6, "hole_masses_by_direction_mₑ": {"in the ab plane": 2.5, "along c": 0.98}, "hole_density_of_states_mass_mₑ": 2.6, "effective_density_of_valence_states_at_300_K_per_cm3": 1.1e+20, "valence_top_at": "K", "distance_to_the_next_valence_band_eV": 0.24}, "ground_state": {"method": "r²SCAN", "program": "dft", "energy_above_hull_meV_per_atom": 21, "magnetic_order": "none"}, "notes_on_the_results": {"notes": ["Two bands meet at the conduction bottom, to within 5 meV."]}, "run_times": {"this_property": ["r²SCAN single point with band energies, 2 runs (14 atoms, 72 k-points): 15 s (bands at 13 k-points) and 26 s (bands at 50 k-points) on 4 vCPUs (Intel Xeon).", "r²SCAN single point with band energies, 4 runs (14 atoms, 72 k-points): from 7 s (bands at 195 k-points) to 22 s (bands at 320 k-points) on 16 vCPUs, summing to 51 s.", "BoltzTraP2, band interpolation and Boltzmann transport (14 atoms, 8 bands, 463 irreducible k-points): 31 s on 4 vCPUs (AMD EPYC).", "Together these used 18 vCPU-minutes."]}}